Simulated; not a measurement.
{"formula": "SbO2", "space_group": "C2/c", "property": "orbital make-up of the electronic states", "method": {"name": "r²SCAN, with Löwdin's projections of the states", "program": "our DFT code", "known_error": "In our tests on 61 crystals, our DFT code and VASP agreed within 0.05 eV on a centre and 1 point on a share nine times in ten, but another choice of orbitals often changes a share by 10 to 60% of itself, and typically moves a centre by 0.1 eV, or by 0.3 for an early metal's d and 0.7 for a metal's p."}, "notes": ["Our DFT code projects the states on free atoms' orbitals, made orthogonal by Löwdin's method, and our own script averages over energy, so counts and shares are approximate.", "A shell's centre is the mean energy of the middle 80% of its filled states, over all its element's atoms, and its marks are the means around their 10% and 90% points. Its count includes its share of the bonds, so a formally empty shell has one too.", "What a shell has below the lowest energy that is counted, as in the 2s bands of N, O and F, is left out, so its count can be short.", "Energies are from the valence-band top, and states are counted down to −12 eV, or −17 for Sb 5s. A shell may have gaps between its marks, so its centre is a mean and needn't be a level. Weight in a distant band can pull a mark far out, and the centre too.", "The shares of the highest filled and the lowest empty state are means over any states that are degenerate with them. Those within 0.3 eV can differ, since a flatter band nearby can outweigh that state.", "The rest of the states lies in shells that aren't named, such as most elements' outer s, or in no orbital, as between the atoms.", "These states are calculated without spin–orbit coupling, which would split Sb 5p.", "The remaining notes are on the crystal's structure and ground state.", "The gap in r²SCAN is typically 20 to 30% too narrow, by our tests."], "caution": "The crystal's structure or ground state is in some doubt; see the notes after the results.", "values": {"filled_shells": {"Sb 5s": {"electrons_per_atom": 1.1, "centre_eV": -6.77, "lower_mark_eV": -9.8, "upper_mark_eV": -0.5}, "Sb 5p": {"electrons_per_atom": 1.3, "centre_eV": -4.43, "lower_mark_eV": -6.8, "upper_mark_eV": -1.2}, "O 2p": {"electrons_per_atom": 5.1, "centre_eV": -3.03, "lower_mark_eV": -7.0, "upper_mark_eV": -1.0}}, "shares_within_0.3_eV_of_the_valence_band_top_percent": {"O 2p": 57, "Sb 5s": 23, "Sb 5p": 17, "the rest": 2}, "shares_within_0.3_eV_of_the_conduction_band_bottom_percent": {"Sb 5s": 33, "O 2p": 28, "Sb 5p": 22, "the rest": 17}, "shares_of_the_highest_filled_state_percent": {"O 2p": 53, "Sb 5s": 27, "Sb 5p": 18, "the rest": 2}, "shares_of_the_lowest_empty_state_percent": {"Sb 5s": 30, "Sb 5p": 27, "O 2p": 24, "the rest": 19}}, "structure": {"cell": {"a": 12.127, "b": 4.864, "c": 5.406, "beta": 104.21}, "sites": [["Sb", "4c", 0.25, 0.25, 0], ["Sb", "4e", 0, 0.2124, 0.25], ["O", "8f", 0.0938, 0.0876, 0.9657], ["O", "8f", 0.1924, 0.5517, 0.1761]], "relaxed_in": "r²SCAN", "starting_structure": "a calculated one from the Alexandria database"}, "ground_state": {"method": "r²SCAN", "program": "our DFT code", "energy_above_hull_meV_per_atom": 0, "magnetic_order": "none"}, "notes_on_the_results": {"notes": ["The remaining notes are on the crystal's structure and ground state.", "The crystal's relaxation moved far from the starting structure."]}, "run_times": {"this_property": ["Our DFT code, r²SCAN single point with density of states (12 atoms, 180 k-points, 1,859-point k-mesh for the density of states): 24 s on 16 vCPUs (AMD EPYC)."]}}